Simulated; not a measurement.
{"formula": "C13H10Cl2O3S", "space_group": "P-1", "property": "band gap", "method": {"name": "HSE06, without phonons or spin–orbit coupling, but for the values that name the coupling", "program": "dft", "known_error": "In our tests on crystals of molecules or rare-gas atoms, HSE06's gap was 2 to 4.6 eV narrower than our G₀W₀'s and 3.8 narrower than one measured band gap, though 0.3 above one edge of absorption."}, "notes": ["Coordinates of k are in the reciprocal axes of the conventional cell."], "values": {"band_gap_eV": 4.68, "gap_type": "direct", "valence_top_at": "zone-boundary point k = (0.5, −0.5, 0.5)", "conduction_bottom_at": "zone-boundary point k = (0.5, −0.5, 0.5)", "least_direct_gap_eV": 4.68, "band_gap_with_spin_orbit_eV": 4.68}, "structure": {"cell": {"a": 7.712, "b": 8.33, "c": 10.471, "alpha": 99.31, "beta": 94.83, "gamma": 105}, "sites": [["C", "2i", 0.0404, 0.2664, 0.0576], ["C", "2i", 0.0476, 0.5975, 0.7459], ["C", "2i", 0.0721, 0.3287, 0.1922], ["C", "2i", 0.1147, 0.7198, 0.0139], ["C", "2i", 0.1726, 0.1892, 0.9924], ["C", "2i", 0.2005, 0.5843, 0.8202], ["C", "2i", 0.2427, 0.913, 0.4534], ["C", "2i", 0.2361, 0.6455, 0.9543], ["C", "2i", 0.2672, 0.7577, 0.4006], ["C", "2i", 0.3018, 0.9885, 0.5833], ["C", "2i", 0.3481, 0.6735, 0.4812], ["C", "2i", 0.3837, 0.9034, 0.6625], ["C", "2i", 0.4045, 0.7449, 0.612], ["H", "2i", 0.0231, 0.5497, 0.6416], ["H", "2i", 0.1165, 0.1204, 0.8937], ["H", "2i", 0.1406, 0.7697, 0.1179], ["H", "2i", 0.1924, 0.3192, 0.2483], ["H", "2i", 0.2151, 0.103, 0.0485], ["H", "2i", 0.2245, 0.7026, 0.2984], ["H", "2i", 0.2949, 0.2878, 0.986], ["H", "2i", 0.2852, 0.1114, 0.6218], ["H", "2i", 0.3554, 0.6342, 1.0106], ["H", "2i", 0.3669, 0.5512, 0.4435], ["O", "2i", 0.2588, 0.3813, 0.6235], ["O", "2i", 0.4769, 0.4531, 0.8271], ["O", "2i", 0.486, 0.6618, 0.6935], ["S", "2i", 0.3537, 0.4986, 0.7393], ["Cl", "2i", 0.1379, 0.0182, 0.3549], ["Cl", "2i", 0.4629, 0.9969, 0.8233]], "relaxed_in": "r²SCAN+rVV10", "starting_structure": "a measured one from the Crystallography Open Database"}, "ground_state": {"method": "r²SCAN+rVV10", "program": "dft", "energy_above_hull_meV_per_atom": 261, "band_gap_eV": 3.92, "magnetic_order": "none"}, "notes_on_the_results": {"notes": ["Spin–orbit coupling doesn't change the gap in r²SCAN on this structure, and so is taken not to change HSE06's."]}, "run_times": {"this_property": ["HSE06 single point with band energies (58 atoms, 12 k-points, bands at 7 k-points): 50 s on 32 vCPUs (Intel Xeon).", "r²SCAN single point, 2 runs (58 atoms): 19 s (18 k-points) and 33 s (75 k-points) on 16 vCPUs (Intel Xeon).", "r²SCAN single point with band energies, 3 runs (58 atoms, 18 k-points): from 25 s (bands at 31 k-points) to 58 s (bands at 95 k-points) on 16 vCPUs (Intel Xeon), summing to 1.9 min.", "r²SCAN+SOC single point with band energies (58 atoms, 18 k-points, with a search for the band edges over many further k-points): 71 s on 16 vCPUs (Intel Xeon).", "Together these used 89 vCPU-minutes.", "Of these, the runs added for a study of the band edges with spin–orbit coupling (methods run: r²SCAN, r²SCAN+SOC) used 62 vCPU-minutes.", "A calculation may also rest on runs that weren't added for it."]}}